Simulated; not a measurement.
{"series": "Exchange of Cl in AlClZ2 with H2O, in the gas", "what_changes": "the ligand Z, which stays", "about": "These values are gathered from the members' own records, and the series may have further members that aren't given here. A pair of members is compared in the methods that have both. The methods disagree on it if two put it in opposite orders, each by more than any stated margin, and it's otherwise too close to tell if one is within that margin. Signs are counted likewise. A percentage is null where the mean size is within the margin. Agreement between methods doesn't show that they're right.", "quantities": [{"quantity": "the reaction's enthalpy at 298 K, in kJ/mol", "methods_and_checks": ["Single points, in Gaussian bases, on PBE0-D3(BJ) structures, with shared vibrational and spin–orbit terms. CCSD(T) is in a triple-zeta basis, with MP2's correction to quadruple zeta. A member may never have been made. The check that follows covers only the members that are marked as within it. On 30 measured exchange enthalpies (nearly all the mean, per ligand, of replacing all of a centre's halides, methyls or hydrides with HF or water), ωB97M-V is off by a mean of 5 kJ/mol (11%), and passes the marks that were set beforehand."], "members": [{"member": "AlMe2Cl (Z = Me)", "ωB97M-V": 29.1, "PBE0-D3(BJ)": 34.3, "r²SCAN-D4": 29.2, "ωB97M(2)": 28.4, "CCSD(T)": 27.2}, {"member": "AlEt2Cl (Z = Et)", "ωB97M-V": 31.3, "PBE0-D3(BJ)": 36.3, "r²SCAN-D4": 31.0, "ωB97M(2)": 30.8, "CCSD(T)": 29.4}, {"member": "AlCl3 (Z = Cl)", "ωB97M-V": 15.1, "PBE0-D3(BJ)": 20.0, "r²SCAN-D4": 14.9, "ωB97M(2)": 14.5, "CCSD(T)": 14.1}], "agreement": {"margin": 4.0, "all methods": {"on_each_member's_sign": {"agree": 3, "disagree": 0}, "on_each_pair's_order": {"agree": 2, "disagree": 0, "too_close_to_tell": 1}}, "PBE0-D3(BJ) against ωB97M-V": {"on_each_member's_sign": {"agree": 3, "disagree": 0}, "on_each_pair's_order": {"agree": 2, "disagree": 0, "too_close_to_tell": 1}, "mean_difference": 5.03, "mean_absolute_difference_as_percent_of_the_mean_size": 20.0, "mean_absolute_difference_in_changes_between_members_as_percent_of_their_mean_size": 1.9}, "r²SCAN-D4 against ωB97M-V": {"on_each_member's_sign": {"agree": 3, "disagree": 0}, "on_each_pair's_order": {"agree": 2, "disagree": 0, "too_close_to_tell": 1}, "mean_difference": -0.133, "mean_absolute_difference_as_percent_of_the_mean_size": 0.8, "mean_absolute_difference_in_changes_between_members_as_percent_of_their_mean_size": 2.5}, "ωB97M(2) against ωB97M-V": {"on_each_member's_sign": {"agree": 3, "disagree": 0}, "on_each_pair's_order": {"agree": 2, "disagree": 0, "too_close_to_tell": 1}, "mean_difference": -0.6, "mean_absolute_difference_as_percent_of_the_mean_size": 2.4, "mean_absolute_difference_in_changes_between_members_as_percent_of_their_mean_size": 1.2}, "CCSD(T) against ωB97M-V": {"on_each_member's_sign": {"agree": 3, "disagree": 0}, "on_each_pair's_order": {"agree": 2, "disagree": 0, "too_close_to_tell": 1}, "mean_difference": -1.6, "mean_absolute_difference_as_percent_of_the_mean_size": 6.4, "mean_absolute_difference_in_changes_between_members_as_percent_of_their_mean_size": 5.6}}}, {"quantity": "the saddle point's enthalpy over the separate reactants at 298 K, in kJ/mol", "methods_and_checks": ["Single points, in Gaussian bases, on PBE0-D3(BJ) structures, with shared vibrational and spin–orbit terms. CCSD(T) is in a triple-zeta basis, with MP2's correction to quadruple zeta. A member may never have been made. The check that follows covers only the members that are marked as within it. A check on 9 measured activation energies (of β-hydride elimination from alkyls of B, Al and Ga, and of the decay of SiH4, Si2H6 and GeH4) missed its marks, as only 5 gave a saddle in PBE0. With ωB97M-V added for such saddles, 9 of the same cases give one, and ωB97M-V is off by a mean of 10 kJ/mol (6.3%), and most on Si2H6, whose saddle lies under its products. Its changes between like molecules are 83% off, and too few are clear for a verdict. Any complex of the two reactants isn't calculated here. Where a Lewis acid meets a base such as NH3 or H2O, the barrier from their complex can be higher by 100 kJ/mol or more."], "members": [{"member": "AlMe2Cl (Z = Me)", "note": "PBE0-D3(BJ) gave no saddle here that could be followed down to both sides, so for this barrier the structures and vibrations of the saddle and the reactants are ωB97M-V's. The saddle lies below the separate reactants, which first bind to each other. In enthalpy the saddle lies below the separate products, so parting those takes more than this barrier.", "ωB97M-V": -1.2, "PBE0-D3(BJ)": -3.5, "r²SCAN-D4": -11.0, "ωB97M(2)": 1.3, "CCSD(T)": 1.0}, {"member": "AlEt2Cl (Z = Et)", "note": "PBE0-D3(BJ) gave no saddle here that could be followed down to both sides, so for this barrier the structures and vibrations of the saddle and the reactants are ωB97M-V's. The saddle lies below the separate reactants, which first bind to each other. In enthalpy the saddle lies below the separate products, so parting those takes more than this barrier.", "ωB97M-V": -1.7, "PBE0-D3(BJ)": -3.3, "r²SCAN-D4": -10.5, "ωB97M(2)": 1.1, "CCSD(T)": 0.7}, {"member": "AlCl3 (Z = Cl)", "note": "PBE0-D3(BJ) gave no saddle here that could be followed down to both sides, so for this barrier the structures and vibrations of the saddle and the reactants are ωB97M-V's. The saddle lies below the separate reactants, which first bind to each other. In enthalpy the saddle lies below the separate products, so parting those takes more than this barrier.", "ωB97M-V": -19.0, "PBE0-D3(BJ)": -23.1, "r²SCAN-D4": -30.2, "ωB97M(2)": -16.2, "CCSD(T)": -15.5}], "agreement": {"margin": 4.0, "all methods": {"on_each_member's_sign": {"agree": 1, "disagree": 0, "too_close_to_tell": 2}, "on_each_pair's_order": {"agree": 2, "disagree": 0, "too_close_to_tell": 1}}, "PBE0-D3(BJ) against ωB97M-V": {"on_each_member's_sign": {"agree": 1, "disagree": 0, "too_close_to_tell": 2}, "on_each_pair's_order": {"agree": 2, "disagree": 0, "too_close_to_tell": 1}, "mean_difference": -2.67, "mean_absolute_difference_as_percent_of_the_mean_size": 36.5, "mean_absolute_difference_in_changes_between_members_as_percent_of_their_mean_size": 14.0}, "r²SCAN-D4 against ωB97M-V": {"on_each_member's_sign": {"agree": 1, "disagree": 0, "too_close_to_tell": 2}, "on_each_pair's_order": {"agree": 2, "disagree": 0, "too_close_to_tell": 1}, "mean_difference": -9.93, "mean_absolute_difference_as_percent_of_the_mean_size": 136.1, "mean_absolute_difference_in_changes_between_members_as_percent_of_their_mean_size": 13.5}, "ωB97M(2) against ωB97M-V": {"on_each_member's_sign": {"agree": 1, "disagree": 0, "too_close_to_tell": 2}, "on_each_pair's_order": {"agree": 2, "disagree": 0, "too_close_to_tell": 1}, "mean_difference": 2.7, "mean_absolute_difference_as_percent_of_the_mean_size": 37.0, "mean_absolute_difference_in_changes_between_members_as_percent_of_their_mean_size": 1.7}, "CCSD(T) against ωB97M-V": {"on_each_member's_sign": {"agree": 1, "disagree": 0, "too_close_to_tell": 2}, "on_each_pair's_order": {"agree": 2, "disagree": 0, "too_close_to_tell": 1}, "mean_difference": 2.7, "mean_absolute_difference_as_percent_of_the_mean_size": 37.0, "mean_absolute_difference_in_changes_between_members_as_percent_of_their_mean_size": 7.3}}}]}